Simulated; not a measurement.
{"defect": "interstitial O", "place": "5.1 Å into the GaN from interface 2, the N face, (000-1), of GaN under SiO₂", "stack": "SiO₂ on the polar faces of GaN", "series": ["interstitial O in a stack of SiO₂ on the polar faces of GaN, by its depth at interface 1, the Ga face, (0001), of GaN under SiO₂"], "model": "The clean cell has 266 atoms and is 11.5 × 11.5 Å in the plane. It repeats 12 Å of GaN and 13 Å of amorphous SiO₂, with no vacuum. In the plane the GaN has r²SCAN's lattice constant (a = 3.184 Å). The film is one small, fully bonded network of about 2.3 g/cm³, which stands in for the glass. Interface 1 has 12 Ga–O bonds to the film. Interface 2 has seven N–Si and four N–Ga bonds to the film, with four Ga atoms in the film beside it. Both faces' bonding was chosen by counting electrons, to fill every bond and to offset the crystal's polarisation. The cell has one threefold Ga atom and three threefold O atoms. The cell is one of 48 networks that were annealed by switching bonds under a model of springs, with six H atoms on chosen sorts of site. The learned potential PET-MAD relaxed the lowest, and r²SCAN chose among eight for a low energy, a clean gap, a small field in the channel and a usual density. The cell was aged until 47 anneals and pushes with PET-MAD proposed nothing that r²SCAN put 0.01 eV lower. r²SCAN then relaxed its atoms and its period. A real interface has many local structures, and this is only one.", "method": "Plane-wave PAW DFT in our DFT code, with waves that fade out about a cutoff of 510 eV and end at 561, the one k-point (¼, ¼, ¼) and 0.01 eV of Gaussian smearing. The meta-GGA r²SCAN and the screened hybrid HSE06 each relaxed all the atoms, at a fixed lattice. The learned potential PET-MAD, which knows no charge, relaxed 80 starts near this site and proposed 32 forms. Rough neutral single points, and then the relaxed states' orbitals, suggested which charges could be stable with the Fermi level between about -0.2 and 3.5 eV on HSE06's scale below. No charge past ±4 was tried, nor past ±2 in a cell that differs from the clean one only by an O atom or an added H. r²SCAN relaxed the likeliest forms, and some that were built by rule, with the charge +2, +1, 0, −1 or −2. In each charge that it held, it also relaxed any new form among the lowest two that another learned potential found from those forms and 32 or more distortions. That search had two rounds, whose starts and forms are counted together, repeats included. The second had more and other distortions, and handed up to twice as many forms to r²SCAN. HSE06 relaxed the lowest of them and further starts, with the charge +2, +1, 0, −1 or −2. Each charge's lowest state was then solved again, in every functional, with a free spin and a search for lower electronic states. A charge counts only if it stays at the defect. Its periodic images are removed by this study's own solution of Komsa and Pasquarello's model, with a Gaussian charge and a fitted dipole between layers of calculated permittivity, lined up at the far atoms. As a check, HSE06 relaxed each state again in a cell of twice the area, without that search. A layer's band edges are calculated apart, in the same functional on a k-mesh, and lined up by the potential at its inner atoms. They are the bulk material's, and lack a thin layer's confinement, though a monolayer's are those of the lone sheet. A crystal's have r²SCAN's shift from spin–orbit coupling, which nothing else has, and a glass's lie in the tails of its bands. No energy has vibrations or temperature.", "known_errors": "Against 10 measured levels of dangling bonds at Si and SiC under SiO₂, HSE06 was 0.58 eV off on average (28% of the gap). That failed our check, as it did no better between like cases than predicting no change. On Si its +1/0 levels were on average 0.31 eV too low (28%), and its 0/−1 levels 0.13 eV too high (12%). On SiC those of a C adatom over a second-layer C, which may not be the measured centre, were 2.01 eV too high (62%). On the hollow site, which was tried afterwards, its +1/0 level was 0.43 eV too low (13%), and its 0/−1 level 0.92 eV too high (28%). Against 46 measured levels of main-group defects in bulk crystals, placed in the middle of such stacks' channels, HSE06 gave a value for 43, and was 0.13 eV off on average (7% of the gap). That missed our marks, but beat predicting no change between like cases. Against 24 measured levels of transition metals placed likewise, HSE06 was 0.18 eV off on average (13% of the gap). That passed our check. Against 9 measured levels in insulators, which are less surely assigned, HSE06 gave a value for 7, and was 0.54 eV off on average (8% of the insulator's calculated gap), mostly too low. That missed our marks, but beat predicting no change between like cases. Against 36 measured valence offsets at insulators, HSE06 was 0.73 eV off on average (36% of their size), mostly too low. That missed our marks, but beat predicting no change between like cases. HSE06's isotropic hyperfine couplings were a median of 22% from 9 measured ones. That missed our marks, but beat predicting no change between like cases. This stack's HSE06 barrier for holes from GaN into amorphous SiO₂, at its (0001) face, is 1.16 eV (53%) under the median of 4 laboratories' measurements, which span 1.4 eV. This stack's HSE06 barrier for holes from GaN into amorphous SiO₂, at its (000-1) face, is 1.60 eV (60%) under the median of 2 laboratories' measurements, which span 1.1 eV. This stack's HSE06 barrier for electrons from GaN into amorphous SiO₂, at its (0001) face, is 0.31 eV (11%) over one laboratory's measurement. This stack's HSE06 barrier for electrons from GaN into amorphous SiO₂, at its (000-1) face, is 1.10 eV (52%) over one laboratory's measurement. A 4×4 k-mesh moved r²SCAN's formation energies of seven defects by up to 0.03 eV (about 1%) in a stack on Si that is 12 Å wide, and a Si vacancy's by 0.18 eV (about 5%) in one of 11 Å. The search for forms had one round unless the method says two, and it can miss a lower one, above all in a glass. After one round, a harder search put some charge over 0.1 eV lower in r²SCAN in 18 of 70 random defects, by 0.55 eV on average (19% of those formation energies) and up to 1.3. After two, a third round did so in 8 of 50 others, by 0.47 eV on average (23% of those formation energies) and up to 1.0. A state with fewer than two unpaired electrons had our DFT code's light search for lower electronic states, and its standard one lowered none of 180 such states. In 139 defects, VASP's r²SCAN levels on the same structures differed by 0.02 eV on average (0.8% of the first layer's HSE06 gap).", "notes": ["In HSE06 these atoms have left their sites in the clean stack, by up to 2.6 Å: in charge +2 and +1, N70. The energies and levels of such a charge include that rearrangement.", "In HSE06's charge +2 and +1 the added atom has pushed one of the stack's own over 2 Å away. The place given is the added atom's, and the trap may lie several Å from it.", "At a level outside the gap of GaN, one of the two charges would in time give its carrier to those bands. It stays at the defect here, since this thin cell's gap is wider or its own atoms hold it."], "conventions": "Edges, levels and orbitals count from each functional's own valence edge of GaN, where that layer comes nearest to the defect. A formation energy has the Fermi level there, and exchanges atoms with O₂ molecules. Atoms keep their numbers in the clean stack. The near atoms' places count from the defect's centre, with z across the layers. Each is at its periodic image nearest that, so a bond may cross the cell's edge. An IAO charge is an atom's charge in our DFT code's intrinsic atomic orbitals. A distortion includes any shift of whole layers against each other, which so small a cell can exaggerate.", "band_edges_eV": {"HSE06": {"GaN": {"valence": 0.0, "conduction": 3.21}, "amorphous SiO₂": {"valence": -1.07, "conduction": 6.4}}, "HISS": {"GaN": {"valence": 0.0, "conduction": 4.06}, "amorphous SiO₂": {"valence": -1.3, "conduction": 7.24}}, "TASK": {"GaN": {"valence": 0.0, "conduction": 3.11}, "amorphous SiO₂": {"valence": -0.92, "conduction": 7.58}}, "r²SCAN": {"GaN": {"valence": 0.0, "conduction": 2.36}, "amorphous SiO₂": {"valence": -0.77, "conduction": 5.6}}, "G₀W₀ from HSE06, in the bulk crystal, on HSE06's scale, with no like correction to the defect's levels": {"known_error": "G₀W₀'s edges aren't shown to be better than the hybrids'. It has no vertex terms or vibrations, its gap of Si is 1.41 eV, or 26% over the 1.12 measured at room temperature, and a start from r²SCAN made seven crystals' gaps 6 to 15% narrower.", "GaN": {"valence": -0.8, "conduction": 3.11}}}, "lowest held charges as the Fermi level rises through the gap of GaN": {"HSE06": ["+2", "0", "−2"], "HISS": ["+2", "+1", "0", "−2"], "TASK": ["+2", "0", "−2"], "r²SCAN": ["+2", "0", "−2"]}, "charge_transition_levels": [{"charges": "+2/+1", "eV": {"HSE06": 1.57, "HISS": 1.93, "TASK": 1.28, "r²SCAN": 1.06}, "against GaN": {"in the gap": ["HSE06", "HISS", "TASK", "r²SCAN"]}, "in_HSE06": {"both_charges_can_be_the_lowest": true, "mass_weighted_distortion_angstrom_root_u": 2.4, "from the edges of GaN, eV": {"over_valence": 1.57, "under_conduction": 1.64}, "from the edges of amorphous SiO₂, eV": {"over_valence": 2.65, "under_conduction": 4.82}, "at the fixed atoms of charge +2": {"vertical_level_eV": 2.42, "relaxation_energy_eV": 0.85}, "at the fixed atoms of charge +1": {"vertical_level_eV": 0.76, "relaxation_energy_eV": 0.82}, "eV in a cell of twice the area": 1.47}}, {"charges": "+2/0", "eV": {"HSE06": 1.57, "HISS": 1.99, "TASK": 1.17, "r²SCAN": 1.06}, "against GaN": {"in the gap": ["HSE06", "HISS", "TASK", "r²SCAN"]}}, {"charges": "+1/0", "eV": {"HSE06": 1.57, "HISS": 2.04, "TASK": 1.05, "r²SCAN": 1.06}, "against GaN": {"in the gap": ["HSE06", "HISS", "TASK", "r²SCAN"]}, "in_HSE06": {"both_charges_can_be_the_lowest": true, "mass_weighted_distortion_angstrom_root_u": 17.0, "note": "The two charges differ in their bonds, so the distortion and any relaxation energy include that rebonding, which may have a barrier.", "from the edges of GaN, eV": {"over_valence": 1.57, "under_conduction": 1.64}, "from the edges of amorphous SiO₂, eV": {"over_valence": 2.65, "under_conduction": 4.82}, "at the fixed atoms of charge +1": {"vertical_level_eV": 3.01, "relaxation_energy_eV": 1.44}, "at the fixed atoms of charge 0": {"vertical_level_eV": -0.2, "relaxation_energy_eV": 1.77}, "eV in a cell of twice the area": 1.54}}, {"charges": "0/−1", "eV": {"HSE06": 3.5, "HISS": 3.93, "TASK": 2.87, "r²SCAN": 2.7}, "against GaN": {"over the conduction edge": ["HSE06", "r²SCAN"], "in the gap": ["HISS", "TASK"]}, "in_HSE06": {"both_charges_can_be_the_lowest": false, "mass_weighted_distortion_angstrom_root_u": 10.7, "note": "The two charges differ in their bonds, so the distortion and any relaxation energy include that rebonding, which may have a barrier.", "from the edges of GaN, eV": {"over_valence": 3.5, "under_conduction": -0.29}, "from the edges of amorphous SiO₂, eV": {"over_valence": 4.57, "under_conduction": 2.9}, "at the fixed atoms of charge −1": {"vertical_level_eV": 0.67, "relaxation_energy_eV": 2.83}, "eV in a cell of twice the area": 3.51}}, {"charges": "0/−2", "eV": {"HSE06": 2.86, "HISS": 3.32, "TASK": 2.27, "r²SCAN": 2.18}, "against GaN": {"in the gap": ["HSE06", "HISS", "TASK", "r²SCAN"]}, "in_HSE06": {"both_charges_can_be_the_lowest": true, "mass_weighted_distortion_angstrom_root_u": 9.3, "note": "The two charges differ in their bonds, so the distortion and any relaxation energy include that rebonding, which may have a barrier.", "from the edges of GaN, eV": {"over_valence": 2.86, "under_conduction": 0.36}, "from the edges of amorphous SiO₂, eV": {"over_valence": 3.93, "under_conduction": 3.54}, "eV in a cell of twice the area": 2.91}}, {"charges": "−1/−2", "eV": {"HSE06": 2.21, "HISS": 2.7, "TASK": 1.67, "r²SCAN": 1.67}, "against GaN": {"in the gap": ["HSE06", "HISS", "TASK", "r²SCAN"]}, "in_HSE06": {"both_charges_can_be_the_lowest": false, "mass_weighted_distortion_angstrom_root_u": 10.0, "note": "The two charges differ in their bonds, so the distortion and any relaxation energy include that rebonding, which may have a barrier.", "from the edges of GaN, eV": {"over_valence": 2.21, "under_conduction": 1.0}, "from the edges of amorphous SiO₂, eV": {"over_valence": 3.29, "under_conduction": 4.19}, "at the fixed atoms of charge −1": {"vertical_level_eV": 4.0, "relaxation_energy_eV": 1.78}, "at the fixed atoms of charge −2": {"vertical_level_eV": 0.98, "relaxation_energy_eV": 1.24}, "eV in a cell of twice the area": 2.3}}], "U = E(q+1) + E(q−1) − 2E(q), in eV, by q": {"+1": {"HSE06": 0.0, "HISS": 0.11, "TASK": -0.23, "r²SCAN": 0.0}, "0": {"HSE06": 1.92, "HISS": 1.89, "TASK": 1.81, "r²SCAN": 1.64}, "−1": {"HSE06": -1.29, "HISS": -1.23, "TASK": -1.2, "r²SCAN": -1.04}}, "charge_states": [{"charge": "+2", "formation_energy_eV": {"HISS": -2.31, "r²SCAN": -0.54}, "in_HSE06": {"net_spin_moment_mu_B": 2, "atoms": [{"atom": "O267", "bonds_angstrom": {"Ga86": 1.952, "Ga55": 2.031, "Ga88": 2.034, "Ga85": 2.043}, "bond_angles_degrees": [101.9, 109.8, 111.1, 111.1, 111.2, 111.5], "iao_charge": -0.7}, {"atom": "N101", "bonds_angstrom": {"N70": 1.258, "Ga118": 1.986, "Ga113": 1.993}, "bond_angles_degrees": [110.9, 114.6, 134.3], "iao_charge": -0.28, "iao_charge_in_the_clean_stack": -0.85}, {"atom": "N70", "bonds_angstrom": {"N101": 1.258, "Ga86": 1.937, "Ga115": 1.974}, "bond_angles_degrees": [107.8, 116.8, 135.4], "iao_charge": -0.29, "iao_charge_in_the_clean_stack": -0.85}, {"atom": "Ga55", "bonds_angstrom": {"N40": 1.894, "N43": 1.899, "N41": 1.923, "O267": 2.031}, "bond_angles_degrees": [101.8, 103.9, 105.9, 113.9, 114.2, 115.2], "iao_charge": 0.9, "iao_charge_in_the_clean_stack": 0.85}, {"atom": "Ga85", "bonds_angstrom": {"N67": 1.9, "N69": 1.905, "N100": 1.908, "O267": 2.043}, "bond_angles_degrees": [106.4, 108.0, 108.2, 108.8, 109.6, 115.8], "iao_charge": 0.92, "iao_charge_in_the_clean_stack": 0.86}, {"atom": "Ga88", "bonds_angstrom": {"N62": 1.893, "N63": 1.919, "N103": 1.923, "O267": 2.034}, "bond_angles_degrees": [106.4, 106.5, 108.7, 109.0, 111.8, 114.2], "iao_charge": 0.91, "iao_charge_in_the_clean_stack": 0.85}, {"atom": "Ga86", "bonds_angstrom": {"N68": 1.878, "N73": 1.883, "N70": 1.937, "O267": 1.952}, "bond_angles_degrees": [89.1, 107.0, 108.9, 115.3, 115.7, 116.6], "iao_charge": 0.93, "iao_charge_in_the_clean_stack": 0.85}, {"atom": "Ga115", "bonds_angstrom": {"N100": 1.896, "N130": 1.897, "N103": 1.901, "N70": 1.974}, "bond_angles_degrees": [95.8, 96.7, 111.9, 115.3, 116.0, 117.1], "iao_charge": 0.87, "iao_charge_in_the_clean_stack": 0.85}], "new_bonds_angstrom": {"Ga55–O267": 2.03, "N70–N101": 1.26, "N70–Ga115": 1.97, "Ga85–O267": 2.04, "Ga86–O267": 1.95, "Ga88–O267": 2.03}, "broken_bonds_angstrom": {"Ga55–N70": 4.57, "N70–Ga85": 3.3, "N70–Ga88": 3.32, "Ga86–N101": 2.75, "N101–Ga115": 2.64}, "largest_move_of_a_host_atom_angstrom": {"within 5 Å": 2.59, "beyond": 0.36}, "hirshfeld_spins": {"N101": 0.74, "N70": 0.71}, "hyperfine_couplings_MHz": [{"atom": "Ga86", "isotope": "Ga-69", "isotropic": 91.9, "principal_values": [79.3, 81.3, 115.0]}, {"atom": "Ga115", "isotope": "Ga-69", "isotropic": 50.4, "principal_values": [39.2, 39.4, 72.6]}, {"atom": "Ga118", "isotope": "Ga-69", "isotropic": 44.6, "principal_values": [33.4, 33.5, 66.7]}, {"atom": "Ga113", "isotope": "Ga-69", "isotropic": 42.2, "principal_values": [30.8, 31.0, 64.8]}], "localised_orbitals": [{"eV": -0.67, "spin": "up", "filling": 1.0, "share_on_the_near_atoms": 0.28, "largest_shares": {"N70": 0.19, "N101": 0.16, "N133": 0.04, "N98": 0.04}}], "included_correction_for_periodic_images_eV": 0.24, "near_atoms_angstrom": {"N73": [0.21, 0.6, 0.7], "Ga58": [0.21, 0.6, -1.28], "Ga86": [-0.24, -1.19, 1.09], "N41": [-0.24, -1.2, -1.87], "Ga87": [-1.13, 1.86, 1.41], "Ga89": [1.96, 1.1, 1.39], "N68": [-2.01, -1.7, 0.73], "O267": [1.13, -2.51, 0.65], "N42": [-1.12, 1.85, -1.89], "Ga53": [-2.03, -1.71, -1.24], "N44": [1.96, 1.08, -1.93], "Ga55": [1.1, -2.49, -1.38], "N71": [-2.87, 1.35, 0.74], "N70": [0.08, -1.52, 2.97], "N63": [3.28, -0.18, 0.71], "Ga56": [-2.89, 1.36, -1.25], "Ga48": [3.3, -0.17, -1.28], "Ga88": [2.95, -1.96, 1.37], "N101": [-0.62, -0.87, 3.79], "N43": [2.87, -1.97, -1.85], "Ga118": [0.21, 0.88, 4.21], "Ga85": [0.63, -4.36, 1.38], "N40": [0.65, -4.28, -1.78], "N103": [2.91, -2.01, 3.29], "N67": [-1.13, -4.76, 0.78], "Ga115": [1.29, -2.69, 4.0], "Ga113": [-2.35, -1.74, 4.27], "N62": [4.19, -3.25, 0.75], "N100": [0.64, -4.32, 3.28], "N69": [2.0, -5.55, 0.8], "N130": [1.04, -2.48, 5.87]}}, "change of HSE06's formation energy in a cell of twice the area, eV": 0.13, "higher_forms_without_the_electronic_search": {"r²SCAN": [{"eV_higher": 0.22, "net_spin_moment_mu_B": 2, "new_bonds_angstrom": {"Ga55–O267": 2.08, "N70–N101": 1.27, "N70–Ga118": 1.98, "Ga85–O267": 2.05, "Ga86–O267": 1.96, "Ga88–O267": 2.02}, "broken_bonds_angstrom": {"Ga55–N70": 4.84, "N70–Ga85": 3.99, "N70–Ga88": 3.63, "Ga86–N101": 2.77, "N101–Ga118": 2.68}}, {"eV_higher": 0.41, "net_spin_moment_mu_B": 2, "new_bonds_angstrom": {"Ga55–O267": 2.02, "N70–N100": 1.27, "N70–Ga115": 1.95, "Ga85–O267": 1.97, "Ga86–O267": 2.05, "Ga88–O267": 2.03}, "broken_bonds_angstrom": {"Ga55–N70": 4.48, "N70–Ga86": 3.16, "N70–Ga88": 3.24, "Ga85–N100": 2.59, "N100–Ga115": 2.71}}, {"eV_higher": 0.66, "net_spin_moment_mu_B": 0, "new_bonds_angstrom": {"Ga55–O267": 2.03, "N70–N101": 1.26, "N70–Ga115": 1.96, "Ga85–O267": 2.05, "Ga86–O267": 1.96, "Ga88–O267": 2.02}, "broken_bonds_angstrom": {"Ga55–N70": 4.59, "N70–Ga85": 3.3, "N70–Ga88": 3.35, "Ga86–N101": 2.73, "N101–Ga115": 2.67}}, {"eV_higher": 0.96, "net_spin_moment_mu_B": 0, "new_bonds_angstrom": {"Ga53–O267": 2.02, "N68–N98": 1.27, "N68–Ga113": 1.97, "Ga80–O267": 2.03, "Ga83–O267": 1.96, "Ga86–O267": 2.04}, "broken_bonds_angstrom": {"Ga53–N68": 4.56, "N68–Ga80": 3.27, "N68–Ga86": 3.24, "Ga83–N98": 2.68, "N98–Ga113": 2.66}}, {"eV_higher": 1.22, "net_spin_moment_mu_B": 0, "new_bonds_angstrom": {"N40–N70": 1.25, "Ga52–N70": 2.32, "Ga55–O267": 1.99, "Ga85–O267": 2.15, "Ga86–O267": 1.97, "Ga88–O267": 1.97}, "broken_bonds_angstrom": {"N40–Ga52": 2.5, "N40–Ga55": 2.74, "N70–Ga86": 3.88, "N70–Ga88": 3.9}}, {"eV_higher": 2.42, "net_spin_moment_mu_B": 0, "new_bonds_angstrom": {"Ga55–O267": 1.96, "N70–O267": 1.34, "Ga88–O267": 1.95}, "broken_bonds_angstrom": {"Ga55–N70": 2.77, "N70–Ga88": 2.67}}, {"eV_higher": 2.45, "net_spin_moment_mu_B": 0, "new_bonds_angstrom": {"Ga53–O267": 1.96, "N68–O267": 1.34, "Ga86–O267": 1.96}, "broken_bonds_angstrom": {"Ga53–N68": 2.74, "N68–Ga86": 2.68}}, {"eV_higher": 2.52, "net_spin_moment_mu_B": 0, "new_bonds_angstrom": {"Ga53–O267": 1.97, "N68–O267": 1.34, "Ga80–O267": 1.96}, "broken_bonds_angstrom": {"Ga53–N68": 2.79, "N68–Ga80": 2.68}}, {"eV_higher": 2.55, "net_spin_moment_mu_B": 0, "new_bonds_angstrom": {"N70–O267": 1.35, "Ga86–O267": 1.96, "Ga88–O267": 1.95}, "broken_bonds_angstrom": {"N70–Ga86": 2.67, "N70–Ga88": 2.7}}]}}, {"charge": "+1", "formation_energy_eV": {"HISS": -0.38, "r²SCAN": 0.52}, "in_HSE06": {"net_spin_moment_mu_B": 1, "atoms": [{"atom": "O267", "bonds_angstrom": {"Ga55": 1.991, "Ga86": 2.001, "Ga88": 2.021, "Ga85": 2.041}, "bond_angles_degrees": [104.2, 107.6, 109.6, 110.3, 112.3, 112.5], "iao_charge": -0.7}, {"atom": "N101", "bonds_angstrom": {"N70": 1.334, "Ga118": 1.887, "Ga113": 1.908}, "bond_angles_degrees": [111.6, 112.1, 136.1], "iao_charge": -0.47, "iao_charge_in_the_clean_stack": -0.85}, {"atom": "N70", "bonds_angstrom": {"N101": 1.334, "Ga86": 1.852, "Ga115": 1.876}, "bond_angles_degrees": [108.0, 113.7, 138.2], "iao_charge": -0.48, "iao_charge_in_the_clean_stack": -0.85}, {"atom": "Ga55", "bonds_angstrom": {"N40": 1.9, "N43": 1.906, "N41": 1.928, "O267": 1.991}, "bond_angles_degrees": [102.1, 104.4, 107.9, 113.1, 113.7, 114.3], "iao_charge": 0.9, "iao_charge_in_the_clean_stack": 0.85}, {"atom": "Ga85", "bonds_angstrom": {"N100": 1.899, "N67": 1.903, "N69": 1.913, "O267": 2.041}, "bond_angles_degrees": [105.4, 107.0, 107.6, 108.7, 112.6, 115.6], "iao_charge": 0.92, "iao_charge_in_the_clean_stack": 0.86}, {"atom": "Ga88", "bonds_angstrom": {"N62": 1.903, "N103": 1.916, "N63": 1.928, "O267": 2.021}, "bond_angles_degrees": [106.0, 106.6, 108.4, 109.8, 112.7, 113.1], "iao_charge": 0.91, "iao_charge_in_the_clean_stack": 0.85}, {"atom": "Ga86", "bonds_angstrom": {"N70": 1.852, "N73": 1.895, "N68": 1.91, "O267": 2.001}, "bond_angles_degrees": [89.9, 108.0, 111.6, 113.5, 115.4, 116.0], "iao_charge": 0.91, "iao_charge_in_the_clean_stack": 0.85}, {"atom": "Ga115", "bonds_angstrom": {"N70": 1.876, "N100": 1.906, "N130": 1.915, "N103": 1.932}, "bond_angles_degrees": [97.4, 99.6, 112.9, 114.1, 114.6, 116.1], "iao_charge": 0.87, "iao_charge_in_the_clean_stack": 0.85}], "new_bonds_angstrom": {"Ga55–O267": 1.99, "N70–N101": 1.33, "N70–Ga115": 1.88, "Ga85–O267": 2.04, "Ga86–O267": 2.0, "Ga88–O267": 2.02}, "broken_bonds_angstrom": {"Ga55–N70": 4.52, "N70–Ga85": 3.24, "N70–Ga88": 3.28, "Ga86–N101": 2.68, "N101–Ga115": 2.62}, "largest_move_of_a_host_atom_angstrom": {"within 5 Å": 2.56, "beyond": 0.3}, "hirshfeld_spins": {"N101": 0.38, "N70": 0.35}, "hyperfine_couplings_MHz": [{"atom": "Ga86", "isotope": "Ga-69", "isotropic": 98.4, "principal_values": [84.3, 86.2, 124.6]}, {"atom": "Ga115", "isotope": "Ga-69", "isotropic": 79.2, "principal_values": [65.5, 67.2, 104.9]}, {"atom": "Ga113", "isotope": "Ga-69", "isotropic": 64.0, "principal_values": [50.4, 51.1, 90.7]}, {"atom": "N101", "isotope": "N-14", "isotropic": 17.4, "principal_values": [-6.3, -5.2, 63.7]}], "localised_orbitals": [{"eV": 0.26, "spin": "up", "filling": 1.0, "share_on_the_near_atoms": 0.4, "largest_shares": {"N101": 0.35, "N70": 0.29, "N98": 0.05}}, {"eV": 0.49, "spin": "up", "filling": 1.0, "share_on_the_near_atoms": 0.45, "largest_shares": {"N70": 0.34, "N101": 0.29}}, {"eV": 0.93, "spin": "down", "filling": 1.0, "share_on_the_near_atoms": 0.44, "largest_shares": {"N70": 0.33, "N101": 0.33}}, {"eV": 2.85, "spin": "down", "filling": 0.0, "share_on_the_near_atoms": 0.42, "largest_shares": {"N101": 0.33, "N70": 0.32}}], "included_correction_for_periodic_images_eV": 0.07, "near_atoms_angstrom": {"N73": [0.21, 0.63, 0.69], "Ga58": [0.22, 0.61, -1.28], "Ga86": [-0.19, -1.15, 1.19], "N41": [-0.23, -1.19, -1.89], "Ga87": [-1.13, 1.88, 1.41], "Ga89": [1.97, 1.1, 1.39], "N68": [-1.97, -1.68, 0.74], "O267": [1.15, -2.53, 0.64], "N42": [-1.12, 1.86, -1.9], "Ga53": [-2.0, -1.69, -1.21], "N44": [1.97, 1.09, -1.93], "Ga55": [1.11, -2.48, -1.35], "N71": [-2.87, 1.36, 0.74], "N70": [0.1, -1.58, 2.97], "N63": [3.29, -0.19, 0.71], "Ga56": [-2.88, 1.36, -1.24], "Ga48": [3.31, -0.16, -1.27], "Ga88": [2.94, -1.96, 1.38], "N43": [2.88, -1.97, -1.85], "N101": [-0.62, -0.86, 3.82], "Ga118": [0.16, 0.83, 4.14], "Ga85": [0.64, -4.35, 1.39], "N40": [0.66, -4.27, -1.78], "N103": [2.91, -2.04, 3.3], "N67": [-1.12, -4.75, 0.78], "Ga115": [1.22, -2.7, 3.97], "Ga113": [-2.26, -1.72, 4.28], "N62": [4.2, -3.25, 0.76], "N100": [0.66, -4.39, 3.29], "N69": [2.01, -5.55, 0.79], "N130": [1.04, -2.51, 5.86]}}, "change of HSE06's formation energy in a cell of twice the area, eV": 0.03, "higher_forms_without_the_electronic_search": {"r²SCAN": [{"eV_higher": 0.24, "net_spin_moment_mu_B": 1, "new_bonds_angstrom": {"Ga55–O267": 2.03, "N70–N101": 1.34, "N70–Ga118": 1.89, "Ga85–O267": 2.04, "Ga86–O267": 2.0, "Ga88–O267": 2.01}, "broken_bonds_angstrom": {"Ga55–N70": 4.82, "N70–Ga85": 4.02, "N70–Ga88": 3.61, "Ga86–N101": 2.75, "N101–Ga118": 2.63}}, {"eV_higher": 0.33, "net_spin_moment_mu_B": 1, "new_bonds_angstrom": {"Ga55–O267": 2.05, "N70–N73": 1.36, "N70–Ga89": 1.91, "Ga85–O267": 1.96, "Ga86–O267": 2.03, "Ga88–O267": 2.02}, "broken_bonds_angstrom": {"Ga55–N70": 3.19, "N70–Ga85": 4.43, "N70–Ga88": 3.02, "N73–Ga86": 2.66, "N73–Ga89": 2.54}}, {"eV_higher": 0.38, "net_spin_moment_mu_B": 1, "new_bonds_angstrom": {"Ga53–O267": 1.98, "N68–N98": 1.35, "N68–Ga113": 1.89, "Ga80–O267": 2.03, "Ga83–O267": 2.0, "Ga86–O267": 2.03}, "broken_bonds_angstrom": {"Ga53–N68": 4.48, "N68–Ga80": 3.2, "N68–Ga86": 3.15, "Ga83–N98": 2.64, "N98–Ga113": 2.6}}, {"eV_higher": 0.41, "net_spin_moment_mu_B": 1, "new_bonds_angstrom": {"Ga55–O267": 1.97, "N70–N100": 1.35, "N70–Ga115": 1.86, "Ga85–O267": 2.06, "Ga86–O267": 2.03, "Ga88–O267": 2.01}, "broken_bonds_angstrom": {"Ga55–N70": 4.44, "N70–Ga86": 3.16, "N70–Ga88": 3.12, "Ga85–N100": 2.39, "N100–Ga115": 2.78}}, {"eV_higher": 0.61, "net_spin_moment_mu_B": 1, "new_bonds_angstrom": {"Ga55–O267": 1.94, "N70–O267": 1.35, "Ga88–O267": 1.94}, "broken_bonds_angstrom": {"Ga55–N70": 2.74, "N70–Ga88": 2.68}}, {"eV_higher": 0.65, "net_spin_moment_mu_B": 1, "new_bonds_angstrom": {"Ga55–O267": 1.95, "N70–O267": 1.35, "Ga86–O267": 1.96}, "broken_bonds_angstrom": {"Ga55–N70": 2.67, "N70–Ga86": 2.73}}, {"eV_higher": 0.71, "net_spin_moment_mu_B": 1, "new_bonds_angstrom": {"N70–O267": 1.35, "Ga86–O267": 1.94, "Ga88–O267": 1.95}, "broken_bonds_angstrom": {"N70–Ga86": 2.71, "N70–Ga88": 2.69}}]}}, {"charge": "0", "formation_energy_eV": {"HISS": 1.67, "r²SCAN": 1.58}, "in_HSE06": {"net_spin_moment_mu_B": 0, "atoms": [{"atom": "O267", "bonds_angstrom": {"N73": 1.429, "Ga58": 1.798, "Ga86": 2.045}, "bond_angles_degrees": [68.3, 132.6, 158.7], "iao_charge": -0.52}, {"atom": "Ga58", "bonds_angstrom": {"O267": 1.798, "N44": 1.902, "N42": 1.912, "N41": 1.931}, "bond_angles_degrees": [82.8, 105.9, 110.5, 115.6, 117.6, 118.2], "iao_charge": 0.89, "iao_charge_in_the_clean_stack": 0.84}, {"atom": "N73", "bonds_angstrom": {"O267": 1.429, "Ga89": 1.906, "Ga87": 1.909, "Ga86": 2.017}, "bond_angles_degrees": [70.5, 108.9, 111.1, 116.2, 117.7, 120.5], "iao_charge": -0.53, "iao_charge_in_the_clean_stack": -0.85}], "new_bonds_angstrom": {"Ga58–O267": 1.8, "Ga86–O267": 2.04}, "broken_bonds_angstrom": {"Ga58–N73": 2.96}, "largest_move_of_a_host_atom_angstrom": {"within 5 Å": 0.51, "beyond": 0.1}, "included_correction_for_periodic_images_eV": 0.0, "near_atoms_angstrom": {"O267": [0.0, 0.0, 0.0], "N73": [0.21, 0.64, 1.26], "Ga58": [0.2, 0.56, -1.7], "Ga86": [-0.29, -1.29, 1.56], "N41": [-0.27, -1.27, -2.1], "Ga87": [-1.18, 1.92, 1.54], "Ga89": [2.04, 1.13, 1.49], "N68": [-2.02, -1.72, 0.8], "N70": [1.05, -2.47, 0.78], "Ga53": [-1.96, -1.67, -1.17], "Ga55": [1.03, -2.42, -1.19], "N42": [-1.15, 1.89, -1.97], "N44": [1.99, 1.12, -2.01], "N71": [-2.87, 1.36, 0.75], "N63": [3.28, -0.16, 0.73], "Ga56": [-2.88, 1.36, -1.23], "Ga48": [3.27, -0.16, -1.26]}}, "change of HSE06's formation energy in a cell of twice the area, eV": -0.01, "higher_forms_without_the_electronic_search": {"r²SCAN": [{"eV_higher": 0.1, "net_spin_moment_mu_B": 0, "new_bonds_angstrom": {"N41–O267": 1.46, "Ga53–O267": 1.85, "Ga58–O267": 1.86}, "broken_bonds_angstrom": {"N41–Ga53": 2.79, "N41–Ga58": 2.6}}, {"eV_higher": 0.15, "net_spin_moment_mu_B": 0, "new_bonds_angstrom": {"Ga55–O267": 1.8, "N70–O267": 1.45, "Ga86–O267": 2.0}, "broken_bonds_angstrom": {"Ga55–N70": 2.93}}, {"eV_higher": 0.19, "net_spin_moment_mu_B": 0, "new_bonds_angstrom": {"Ga53–O267": 1.8, "N68–O267": 1.46, "Ga86–O267": 2.0}, "broken_bonds_angstrom": {"Ga53–N68": 2.95}}, {"eV_higher": 0.23, "net_spin_moment_mu_B": 0, "new_bonds_angstrom": {"Ga55–O267": 1.81, "N70–O267": 1.46, "Ga88–O267": 1.95}, "broken_bonds_angstrom": {"Ga55–N70": 2.95}}, {"eV_higher": 0.26, "net_spin_moment_mu_B": 0, "new_bonds_angstrom": {"N70–O267": 1.48, "Ga85–O267": 2.12, "Ga86–O267": 1.81}, "broken_bonds_angstrom": {"N70–Ga86": 2.97}}, {"eV_higher": 0.42, "net_spin_moment_mu_B": 0, "new_bonds_angstrom": {"Ga53–O267": 1.87, "N68–O267": 1.46, "Ga86–O267": 1.84}, "broken_bonds_angstrom": {"N68–Ga86": 2.9}}, {"eV_higher": 0.58, "net_spin_moment_mu_B": 0, "new_bonds_angstrom": {"Ga55–O267": 1.97, "N70–N101": 1.46, "N70–Ga115": 1.82, "Ga85–O267": 2.03, "Ga86–O267": 2.05, "Ga88–O267": 2.02}, "broken_bonds_angstrom": {"Ga55–N70": 4.52, "N70–Ga85": 3.23, "N70–Ga88": 3.24, "Ga86–N101": 2.8, "N101–Ga115": 2.56}}, {"eV_higher": 1.01, "net_spin_moment_mu_B": 0, "new_bonds_angstrom": {"Ga53–O267": 1.92, "N68–N98": 1.47, "N68–Ga113": 1.81, "Ga80–O267": 1.98, "Ga83–O267": 2.25, "Ga86–O267": 1.97}, "broken_bonds_angstrom": {"Ga53–N68": 4.41, "N68–Ga80": 3.01, "N68–Ga86": 3.07, "N98–Ga113": 2.87}}, {"eV_higher": 1.11, "net_spin_moment_mu_B": 0, "new_bonds_angstrom": {"Ga55–O267": 1.9, "N70–N100": 1.48, "N70–Ga115": 1.81, "Ga86–O267": 1.96, "Ga88–O267": 1.94}, "broken_bonds_angstrom": {"Ga55–N70": 4.29, "N70–Ga86": 2.87, "N70–Ga88": 3.05, "N100–Ga115": 2.85}}]}}, {"charge": "−1", "formation_energy_eV": {"HISS": 5.6, "r²SCAN": 4.28}, "in_HSE06": {"net_spin_moment_mu_B": 1, "atoms": [{"atom": "O267", "bonds_angstrom": {"Ga53": 1.791, "Ga58": 2.023, "Ga55": 2.04, "Ga86": 2.119}, "bond_angles_degrees": [95.9, 96.6, 98.0, 101.9, 127.0, 129.3], "iao_charge": -0.71}, {"atom": "N41", "bonds_angstrom": {"Ga26": 1.869, "Ga58": 1.975, "Ga55": 1.984}, "bond_angles_degrees": [99.3, 124.9, 128.4], "iao_charge": -0.71, "iao_charge_in_the_clean_stack": -0.85}, {"atom": "Ga53", "bonds_angstrom": {"O267": 1.791, "N35": 1.906, "N38": 1.916, "N68": 1.937}, "bond_angles_degrees": [82.8, 111.3, 112.5, 113.9, 114.3, 118.1], "iao_charge": 0.92, "iao_charge_in_the_clean_stack": 0.86}], "new_bonds_angstrom": {"Ga53–O267": 1.79, "Ga55–O267": 2.04, "Ga58–O267": 2.02, "Ga86–O267": 2.12}, "broken_bonds_angstrom": {"N41–Ga53": 3.38}, "largest_move_of_a_host_atom_angstrom": {"within 5 Å": 1.08, "beyond": 0.26}, "hirshfeld_spins": {"N41": 0.58, "O267": 0.22}, "hyperfine_couplings_MHz": [{"atom": "O267", "isotope": "O-17", "isotropic": -97.1, "principal_values": [-179.8, -55.8, -55.6]}, {"atom": "Ga26", "isotope": "Ga-69", "isotropic": -90.9, "principal_values": [-98.6, -94.0, -80.0]}, {"atom": "N41", "isotope": "N-14", "isotropic": 23.7, "principal_values": [-9.5, -9.2, 89.9]}, {"atom": "Ga28", "isotope": "Ga-69", "isotropic": -22.9, "principal_values": [-24.8, -24.2, -19.8]}], "localised_orbitals": [{"eV": 0.59, "spin": "down", "filling": 1.0, "share_on_the_near_atoms": 0.74, "largest_shares": {"N41": 0.35, "N44": 0.14, "O267": 0.08, "N10": 0.06}}, {"eV": 0.89, "spin": "up", "filling": 1.0, "share_on_the_near_atoms": 0.82, "largest_shares": {"N41": 0.38, "O267": 0.27, "N68": 0.1}}, {"eV": 3.89, "spin": "down", "filling": 0.0, "share_on_the_near_atoms": 0.76, "largest_shares": {"N41": 0.45, "O267": 0.18}}], "included_correction_for_periodic_images_eV": 0.08, "near_atoms_angstrom": {"N73": [0.22, 0.64, 0.77], "Ga58": [0.24, 0.53, -1.26], "O267": [-0.59, -1.26, -0.81], "Ga86": [-0.31, -1.19, 1.29], "Ga87": [-1.12, 1.85], "Ga89": [1.95, 1.11, 1.4], "N41": [0.57, -0.95, -2.53], "N70": [1.1, -2.47, 0.78], "N42": [-1.11, 1.82, -1.88], "Ga55": [1.07, -2.37, -1.24], "N68": [-2.2, -1.75, 0.99], "N44": [2.02, 1.19, -1.87], "Ga53": [-2.3, -1.78, -0.95], "N71": [-2.89, 1.34, 0.77], "N63": [3.28, -0.16, 0.75], "Ga56": [-2.88, 1.34, -1.2], "Ga48": [3.28, -0.15, -1.24], "N38": [-3.37, -0.44, -1.81], "Ga26": [-0.22, -1.24, -4.2], "N35": [-2.47, -3.52, -1.68]}}, "change of HSE06's formation energy in a cell of twice the area, eV": 0.01, "higher_forms_without_the_electronic_search": {"r²SCAN": [{"eV_higher": 0.05, "net_spin_moment_mu_B": 1, "new_bonds_angstrom": {"Ga53–O267": 2.22, "Ga58–O267": 1.8, "Ga86–O267": 2.11}, "broken_bonds_angstrom": {"Ga58–N73": 3.11}}, {"eV_higher": 0.14, "net_spin_moment_mu_B": 1, "new_bonds_angstrom": {"Ga29–N41": 1.98, "Ga53–O267": 1.83, "Ga55–O267": 1.85, "Ga58–O267": 2.02}, "broken_bonds_angstrom": {"N41–Ga53": 3.62, "N41–Ga55": 2.95}}]}}, {"charge": "−2", "formation_energy_eV": {"HISS": 8.3, "r²SCAN": 5.95}, "in_HSE06": {"net_spin_moment_mu_B": 0, "atoms": [{"atom": "O267", "bonds_angstrom": {"Ga58": 1.87, "Ga53": 1.87, "Ga56": 1.88}, "bond_angles_degrees": [104.7, 104.8, 105.5], "iao_charge": -0.84}], "new_bonds_angstrom": {"Ga53–O267": 1.87, "Ga56–O267": 1.88, "Ga58–O267": 1.87}, "largest_move_of_a_host_atom_angstrom": {"within 5 Å": 0.21, "beyond": 0.11}, "localised_orbitals": [{"eV": 1.13, "spin": "both", "filling": 1.0, "share_on_the_near_atoms": 0.78, "largest_shares": {"O267": 0.32, "N41": 0.12, "N71": 0.12, "N68": 0.05}}, {"eV": 1.17, "spin": "both", "filling": 1.0, "share_on_the_near_atoms": 0.77, "largest_shares": {"O267": 0.32, "N73": 0.1, "N68": 0.09, "N42": 0.08}}, {"eV": 1.23, "spin": "both", "filling": 1.0, "share_on_the_near_atoms": 0.8, "largest_shares": {"O267": 0.4, "N38": 0.09, "N42": 0.07, "N73": 0.06}}], "included_correction_for_periodic_images_eV": 0.32, "near_atoms_angstrom": {"N73": [0.35, 0.62, 0.89], "Ga58": [0.09, 0.55, -1.18], "O267": [-1.56, 0.1, -0.42], "Ga86": [-0.28, -1.15, 1.4], "N41": [-0.17, -1.27, -2.02], "Ga87": [-1.13, 1.79, 1.38], "Ga89": [2.04, 1.12, 1.45], "Ga53": [-1.97, -1.58, -1.13], "N70": [1.06, -2.45, 0.76], "N68": [-2.03, -1.83, 0.91], "N44": [1.91, 1.08, -1.88], "Ga55": [1.07, -2.46, -1.21], "N42": [-1.09, 1.98, -1.98], "Ga56": [-2.81, 1.27, -1.18], "N63": [3.34, -0.17, 0.75], "N71": [-2.99, 1.45, 0.89], "Ga48": [3.26, -0.16, -1.23]}}, "change of HSE06's formation energy in a cell of twice the area, eV": 0.1, "higher_forms_without_the_electronic_search": {"r²SCAN": [{"eV_higher": 0.04, "net_spin_moment_mu_B": 0, "new_bonds_angstrom": {"Ga53–O267": 2.06, "Ga56–O267": 2.12, "Ga58–O267": 1.8, "N73–Ga118": 2.07}, "broken_bonds_angstrom": {"Ga58–N73": 3.19, "Ga136–O153": 2.75, "Ga149–O152": 3.42}}, {"eV_higher": 0.29, "net_spin_moment_mu_B": 0, "new_bonds_angstrom": {"Ga52–O267": 1.92, "Ga53–O267": 1.88, "Ga55–O267": 1.87}}, {"eV_higher": 0.36, "net_spin_moment_mu_B": 0, "new_bonds_angstrom": {"Ga27–N41": 2.13, "Ga53–O267": 1.95, "Ga55–O267": 1.8, "Ga58–O267": 2.0, "Ga86–O267": 2.09}, "broken_bonds_angstrom": {"N41–Ga55": 3.7}}]}}], "to_add_to_HSE06's_formation_energies_eV": {"with O from amorphous SiO₂ that is in equilibrium with the element Si": 4.29}, "agreement_of_the_functionals": {"formation_energies_of_one_sign": "4 of 5"}, "run_times": ["r²SCAN relaxation in our DFT code, 46 runs (266 to 267 atoms): 59 to 961 s each on 16 vCPUs (AMD EPYC, AMD EPYC 9755, Intel Xeon, Intel Xeon 6975P-C).", "search of the defect's forms with the learned potential PET-MAD, 2 runs (267 atoms): 438 to 615 s each on 16 vCPUs (AMD EPYC, Intel Xeon).", "r²SCAN single point with a search for lower states in our DFT code, 6 runs (266 to 267 atoms): 191 to 1,288 s each on 16 vCPUs (AMD EPYC, Intel Xeon, Intel Xeon 6975P-C).", "r²SCAN rough single points on the proposed forms in our DFT code, 8 runs (267 atoms): 116 to 247 s each on 16 vCPUs (AMD EPYC, AMD EPYC 9755, Intel Xeon, Intel Xeon 6975P-C).", "relaxations with a learned potential, and not DFT, 10 runs (267 atoms): 8 to 14 s each on one shared H100.", "HSE06 relaxation in our DFT code, 5 runs (266 to 267 atoms): 371 to 1,795 s each on 16 vCPUs (AMD EPYC, Intel Xeon, Intel Xeon 6975P-C, Intel Xeon Platinum 8259CL).", "HSE06 single point with a search for lower states in our DFT code (266 atoms): 41 s on one H200.", "HSE06 relaxation in our DFT code, 4 runs (267 atoms): 398 to 743 s each on 32 vCPUs (AMD EPYC, Intel Xeon).", "HSE06 single point with a search for lower states in our DFT code, 12 runs (267 atoms): 39 to 117 s each on one H100.", "HISS single point with a search for lower states in our DFT code, 5 runs (267 atoms): 55 to 107 s each on one H100.", "HISS single point with a search for lower states in our DFT code (266 atoms): 93 s on one H200.", "TASK single point with a search for lower states in our DFT code, 5 runs (267 atoms): 13 to 29 s each on one H100.", "TASK single point with a search for lower states in our DFT code (266 atoms): 142 s on 16 vCPUs (AMD EPYC).", "r²SCAN relaxation in our DFT code (266 atoms): 14 s on one H100.", "HSE06 relaxation in our DFT code (532 atoms): 36 s on one H200.", "HSE06 relaxation in our DFT code, 5 runs (533 atoms): 39 to 114 s each on one H100."]}